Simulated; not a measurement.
{"formula": "NaLiGa2Se4", "space_group": "I-4", "property": "effective masses", "method": {"name": "r²SCAN+rVV10 without spin–orbit coupling or phonons, as the bare bands' conductivity masses, averaged over each edge's carriers at 300 K", "program": "The DFT code and BoltzTraP2 26.3.1", "known_error": "In our tests against HSE06 with spin–orbit coupling, r²SCAN's mean masses were 8% off for the electrons of 12 semiconductors and 13% off for the holes of nine, which were mostly too light."}, "notes": ["A carrier's mass is the harmonic mean over directions.", "The distance to the next band is the least at one k-point, among the states within 0.1 eV of the edge.", "The remaining notes are on the crystal's structure and ground state.", "The gap in r²SCAN+rVV10 is typically 20 to 30% too narrow, by our tests."], "values": {"electron_mass_mₑ": 0.28, "electron_masses_by_direction_mₑ": {"in the ab plane": 0.27, "along c": 0.29}, "electron_density_of_states_mass_mₑ": 0.27, "effective_density_of_conduction_states_at_300_K_per_cm3": 3.4e+18, "conduction_bottom_at": "Γ", "distance_to_the_next_conduction_band_eV": 0.88, "hole_mass_mₑ": 0.8, "hole_masses_by_direction_mₑ": {"in the ab plane": 1.1, "along c": 0.51}, "hole_density_of_states_mass_mₑ": 0.8, "effective_density_of_valence_states_at_300_K_per_cm3": 1.8e+19, "valence_top_at": "Γ", "distance_to_the_next_valence_band_eV": 0.24}, "structure": {"cell": {"a": 6.268, "c": 10.072}, "sites": [["Na", "2a", 0, 0, 0], ["Li", "2c", 0, 0.5, 0.25], ["Ga", "2b", 0, 0, 0.5], ["Ga", "2d", 0, 0.5, 0.75], ["Se", "8g", 0.2101, 0.2378, 0.6328]], "relaxed_in": "r²SCAN+rVV10", "starting_structure": "a calculated one from the Open Quantum Materials Database"}, "ground_state": {"method": "r²SCAN+rVV10", "program": "dft", "energy_above_hull_meV_per_atom": 25, "magnetic_order": "none"}, "run_times": {"this_property": ["r²SCAN+rVV10 single point with band energies, 2 runs (8 atoms, 4×4×4 k-mesh): 9 s (bands at 44 k-points) and 21 s (bands at 52 k-points) on 4 vCPUs.", "r²SCAN+rVV10 single point with band energies, 4 runs (8 atoms, 4×4×4 k-mesh): from 11 s (bands at 320 k-points) to 17 s (bands at 255 k-points) on 16 vCPUs (Intel Xeon), summing to 56 s.", "BoltzTraP2, band interpolation and Boltzmann transport (8 atoms, 4 bands, 555 irreducible k-points): 19 s on 4 vCPUs (AMD EPYC).", "Together these used 18 vCPU-minutes."]}}